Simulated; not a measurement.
{"formula": "Ca4Si2O7F2", "space_group": "P2_1/c", "property": "electronic permittivity and Born charges", "method": {"name": "HSE06 perturbation theory, with the ions held, on the structure from r²SCAN", "program": "dft", "known_error": "In our tests of HSE06 on 19 crystals without moments, the electronic permittivity was typically 2% from the measured one, and at worst 35% too low."}, "notes": ["The indices and the reflectance, at normal incidence, hold well below the gap and above the vibrations, and the polarisability is by Clausius and Mossotti's relation. A single permittivity is a mean over directions, and the single index and the reflectance follow from the mean electronic permittivity. The principal indices are listed lowest first, and the birefringence is their spread.", "Tensors have x along a and y in the plane of a and b, and a Born tensor is that of the atom at its site's listed position, with a row for each direction of the field. An element's sites are numbered in the structure's order.", "The structure's stability wasn't tested in HSE06.", "The remaining notes are on the crystal's structure and ground state.", "The gap in r²SCAN is typically 20 to 30% too narrow, by our tests."], "structure": {"cell": {"a": 7.524, "b": 10.527, "c": 10.88, "beta": 109.5}, "sites": [["Ca", "4e", 0.0296, 0.0847, 0.3159], ["Ca", "4e", 0.1639, 0.6326, 0.586], ["Ca", "4e", 0.3298, 0.1351, 0.9239], ["Ca", "4e", 0.4703, 0.5964, 0.2007], ["Si", "4e", 0.227, 0.194, 0.6326], ["Si", "4e", 0.3477, 0.6918, 0.8778], ["O", "4e", 0.0887, 0.2358, 0.4904], ["O", "4e", 0.2184, 0.0467, 0.67], ["O", "4e", 0.2291, 0.2187, 0.2559], ["O", "4e", 0.2209, 0.7195, 0.2599], ["O", "4e", 0.3024, 0.5447, 0.8374], ["O", "4e", 0.3612, 0.7324, 0.0242], ["O", "4e", 0.4363, 0.2292, 0.6209], ["F", "4e", 0.0748, -0.0005, 0.8968], ["F", "4e", 0.4274, 0.505, 0.6003]], "relaxed_in": "r²SCAN", "starting_structure": "a measured one from the Crystallography Open Database"}, "values": {"electronic_permittivity": 2.56, "refractive_index": 1.6, "principal_refractive_indices": [1.595, 1.599, 1.604], "birefringence": 0.008, "reflectance_below_the_gap": 0.053, "electronic_polarisability_Å3_per_formula_unit": 16.6, "electronic_permittivity_tensor": [[2.55, 0, 0.01], [0, 2.56, 0], [0.01, 0, 2.57]], "born_charges_e": [{"site": "Ca1", "mean": 2.4, "tensor": [[2.62, 0.01, 0.06], [0, 2.45, 0.07], [0.03, 0.07, 2.14]]}, {"site": "Ca2", "mean": 2.36, "tensor": [[2.44, -0.01, 0.05], [-0.02, 2.32, 0.05], [0.04, -0.03, 2.33]]}, {"site": "Ca3", "mean": 2.35, "tensor": [[2.23, 0, -0.03], [-0.02, 2.32, 0], [0, 0.02, 2.5]]}, {"site": "Ca4", "mean": 2.32, "tensor": [[2.28, 0.02, -0.03], [0.01, 2.5, 0.01], [0, -0.04, 2.2]]}, {"site": "Si1", "mean": 2.92, "tensor": [[2.84, 0.14, -0.04], [0.08, 2.82, -0.08], [-0.03, -0.07, 3.11]]}, {"site": "Si2", "mean": 2.93, "tensor": [[2.83, 0.14, 0.04], [0.08, 2.84, 0.04], [0.02, 0.08, 3.13]]}, {"site": "O1", "mean": -1.81, "tensor": [[-1.71, 0.16, -0.36], [0.13, -1.53, 0.19], [-0.27, 0.22, -2.21]]}, {"site": "O2", "mean": -1.8, "tensor": [[-1.62, -0.14, 0.03], [-0.08, -2.31, 0.17], [0.02, 0.17, -1.46]]}, {"site": "O3", "mean": -1.84, "tensor": [[-1.67, -0.21, 0.26], [-0.16, -1.84, 0.29], [0.18, 0.26, -2.01]]}, {"site": "O4", "mean": -1.84, "tensor": [[-1.71, -0.25, -0.3], [-0.2, -1.85, -0.35], [-0.21, -0.31, -1.95]]}, {"site": "O5", "mean": -1.79, "tensor": [[-1.59, -0.14, -0.05], [-0.07, -2.29, -0.18], [-0.03, -0.17, -1.48]]}, {"site": "O6", "mean": -1.83, "tensor": [[-1.63, 0.15, 0.31], [0.12, -1.52, -0.12], [0.22, -0.16, -2.33]]}, {"site": "O7", "mean": -1.89, "tensor": [[-2.92, 0.02, 0.05], [0.02, -1.32, 0.03], [0.05, 0.07, -1.43]]}, {"site": "F1", "mean": -1.25, "tensor": [[-1.22, -0.02, -0.01], [-0.01, -1.27, 0], [-0.01, -0.03, -1.26]]}, {"site": "F2", "mean": -1.25, "tensor": [[-1.15, -0.02, 0], [-0.01, -1.33, -0.02], [-0.01, 0.02, -1.28]]}]}, "measured": ["Measured: refractive index 1.595 (cuspidine, at 589 nm, single listed index)."], "ground_state": {"method": "r²SCAN", "program": "dft", "energy_above_hull_meV_per_atom": 0, "magnetic_order": "none"}, "run_times": {"this_property": ["HSE06 single point (60 atoms, 4 k-points): 28 s on 16 vCPUs (AMD EPYC).", "HSE06 DFPT permittivity and Born charges with their ground state (60 atoms, 4 k-points, further k-points of its own for the field's response): 4.0 min on 32 vCPUs (Intel Xeon).", "Together these used 2.2 vCPU-hours."]}}